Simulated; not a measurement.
{"formula": "C19H16BrNO", "space_group": "P2_1", "property": "electric field gradients and quadrupole couplings", "method": {"name": "r²SCAN+rVV10", "program": "dft", "known_error": "In our tests on 74 crystals, 83 quadrupole couplings of various elements lay typically 10% from the measured ones, and within 25% four times in five, though small ones can be far off."}, "notes": ["The gradients are for atoms at rest. Vzz is the tensor's principal value of largest size. A coupling is the size of eQVzz/h, for the isotope's tabulated quadrupole moment Q (Stone, IAEA, INDC(NDS)-0833, 2021). A site's number counts its element's sites in the structure's order.", "Our tests had no ²H, and no ¹⁴N in a molecule. Where water or a CH₃, NH₃ or NH₄ group turns, a measured coupling is an average, and can be far smaller.", "The remaining notes are on the crystal's structure and ground state.", "In a crystal of molecules, the gap in r²SCAN+rVV10 was typically 35 to 45% narrower than by G₀W₀ in our tests."], "structure": {"cell": {"a": 5.467, "b": 16.219, "c": 8.433, "beta": 101.08}, "sites": [["C", "2a", 0.0164, 0.0022, 0.3245], ["C", "2a", 0.0235, 0.2976, 0.0953], ["C", "2a", 0.0224, 0.9536, 0.5956], ["C", "2a", 0.0874, 0.5, 0.5374], ["C", "2a", 0.0573, 0.2193, 0.7048], ["C", "2a", 0.1361, 0.1586, 0.8192], ["C", "2a", 0.2016, 0.7568, 0.9345], ["C", "2a", 0.1793, 0.2301, 0.5762], ["C", "2a", 0.2302, 0.9568, 0.316], ["C", "2a", 0.2507, 0.8791, 0.0646], ["C", "2a", 0.2381, 0.909, 0.5898], ["C", "2a", 0.282, 0.0324, 0.0625], ["C", "2a", 0.3403, 0.9539, 0.1632], ["C", "2a", 0.3435, 0.1098, 0.81], ["C", "2a", 0.3391, 0.9102, 0.4505], ["C", "2a", 0.3752, 0.8083, 0.0359], ["C", "2a", 0.3826, 0.1801, 0.5669], ["C", "2a", 0.4346, 0.0458, 0.9336], ["C", "2a", 0.4697, 0.1212, 0.6823], ["H", "2a", 0.0594, 0.4522, 0.297], ["H", "2a", 0.1007, 0.7579, 0.2847], ["H", "2a", 0.0737, 0.5392, 0.7773], ["H", "2a", 0.0352, 0.1512, 0.9164], ["H", "2a", 0.0848, 0.0344, 0.0061], ["H", "2a", 0.1296, 0.4133, 0.0155], ["H", "2a", 0.1152, 0.2761, 0.4843], ["H", "2a", 0.2353, 0.696, 0.8909], ["H", "2a", 0.2026, 0.2803, 0.1648], ["H", "2a", 0.2561, 0.5346, 0.5354], ["H", "2a", 0.3128, 0.0868, 0.1415], ["H", "2a", 0.3257, 0.873, 0.6936], ["H", "2a", 0.3696, 0.5833, 0.324], ["H", "2a", 0.5055, 0.8745, 0.4453], ["H", "2a", 0.4309, 0.2956, 0.9164], ["H", "2a", 0.5424, 0.9475, 0.1995], ["O", "2a", 0.3712, 0.5082, 0.0677], ["N", "2a", -0.0081, 0.3713, 0.0152], ["Br", "2a", 0.4559, 0.695, 0.6119]], "relaxed_in": "r²SCAN+rVV10", "starting_structure": "a measured one from the Crystallography Open Database"}, "values": {"sites": {"C1": {"Vzz_1e21_V_per_m2": 2.6, "asymmetry": 0.22}, "C2": {"Vzz_1e21_V_per_m2": -2.17, "asymmetry": 0.52}, "C3": {"Vzz_1e21_V_per_m2": 2.87, "asymmetry": 0.16}, "C4": {"Vzz_1e21_V_per_m2": 3.08, "asymmetry": 0.12}, "C5": {"Vzz_1e21_V_per_m2": 3.17, "asymmetry": 0.08}, "C6": {"Vzz_1e21_V_per_m2": 3.35, "asymmetry": 0.1}, "C7": {"Vzz_1e21_V_per_m2": 1.17, "asymmetry": 0.36}, "C8": {"Vzz_1e21_V_per_m2": 3.11, "asymmetry": 0.24}, "C9": {"Vzz_1e21_V_per_m2": 2.73, "asymmetry": 0.47}, "C10": {"Vzz_1e21_V_per_m2": -1.98, "asymmetry": 0.71}, "C11": {"Vzz_1e21_V_per_m2": 3.14, "asymmetry": 0.07}, "C12": {"Vzz_1e21_V_per_m2": 0.62, "asymmetry": 0.47}, "C13": {"Vzz_1e21_V_per_m2": -1.0, "asymmetry": 0.23}, "C14": {"Vzz_1e21_V_per_m2": 2.26, "asymmetry": 0.45}, "C15": {"Vzz_1e21_V_per_m2": 2.72, "asymmetry": 0.19}, "C16": {"Vzz_1e21_V_per_m2": 1.34, "asymmetry": 0.23}, "C17": {"Vzz_1e21_V_per_m2": -3.46, "asymmetry": 0.67}, "C18": {"Vzz_1e21_V_per_m2": 5.16, "asymmetry": 0.2}, "C19": {"Vzz_1e21_V_per_m2": 2.95, "asymmetry": 0.19}, "H1": {"Vzz_1e21_V_per_m2": 2.88, "asymmetry": 0.06, "isotope": "2H", "quadrupole_coupling_size_MHz": 0.199, "highest_NQR_line_MHz": 0.152}, "H2": {"Vzz_1e21_V_per_m2": 2.81, "asymmetry": 0.05, "isotope": "2H", "quadrupole_coupling_size_MHz": 0.194, "highest_NQR_line_MHz": 0.148}, "H3": {"Vzz_1e21_V_per_m2": 2.89, "asymmetry": 0.08, "isotope": "2H", "quadrupole_coupling_size_MHz": 0.2, "highest_NQR_line_MHz": 0.154}, "H4": {"Vzz_1e21_V_per_m2": 2.91, "asymmetry": 0.06, "isotope": "2H", "quadrupole_coupling_size_MHz": 0.201, "highest_NQR_line_MHz": 0.154}, "H5": {"Vzz_1e21_V_per_m2": 2.67, "asymmetry": 0.06, "isotope": "2H", "quadrupole_coupling_size_MHz": 0.185, "highest_NQR_line_MHz": 0.141}, "H6": {"Vzz_1e21_V_per_m2": 3.32, "asymmetry": 0.16, "isotope": "2H", "quadrupole_coupling_size_MHz": 0.23, "highest_NQR_line_MHz": 0.181}, "H7": {"Vzz_1e21_V_per_m2": 2.81, "asymmetry": 0.06, "isotope": "2H", "quadrupole_coupling_size_MHz": 0.194, "highest_NQR_line_MHz": 0.149}, "H8": {"Vzz_1e21_V_per_m2": 3.04, "asymmetry": 0.06, "isotope": "2H", "quadrupole_coupling_size_MHz": 0.21, "highest_NQR_line_MHz": 0.161}, "H9": {"Vzz_1e21_V_per_m2": 2.97, "asymmetry": 0.1, "isotope": "2H", "quadrupole_coupling_size_MHz": 0.205, "highest_NQR_line_MHz": 0.159}, "H10": {"Vzz_1e21_V_per_m2": 2.9, "asymmetry": 0.07, "isotope": "2H", "quadrupole_coupling_size_MHz": 0.201, "highest_NQR_line_MHz": 0.154}, "H11": {"Vzz_1e21_V_per_m2": 2.62, "asymmetry": 0.04, "isotope": "2H", "quadrupole_coupling_size_MHz": 0.181, "highest_NQR_line_MHz": 0.137}, "H12": {"Vzz_1e21_V_per_m2": 2.84, "asymmetry": 0.06, "isotope": "2H", "quadrupole_coupling_size_MHz": 0.196, "highest_NQR_line_MHz": 0.15}, "H13": {"Vzz_1e21_V_per_m2": 2.88, "asymmetry": 0.05, "isotope": "2H", "quadrupole_coupling_size_MHz": 0.199, "highest_NQR_line_MHz": 0.152}, "H14": {"Vzz_1e21_V_per_m2": 2.87, "asymmetry": 0.07, "isotope": "2H", "quadrupole_coupling_size_MHz": 0.198, "highest_NQR_line_MHz": 0.152}, "H15": {"Vzz_1e21_V_per_m2": 2.99, "asymmetry": 0.07, "isotope": "2H", "quadrupole_coupling_size_MHz": 0.207, "highest_NQR_line_MHz": 0.159}, "H16": {"Vzz_1e21_V_per_m2": 2.67, "asymmetry": 0.01, "isotope": "2H", "quadrupole_coupling_size_MHz": 0.184, "highest_NQR_line_MHz": 0.139}, "O": {"Vzz_1e21_V_per_m2": -17.6, "asymmetry": 0.2, "isotope": "17O", "quadrupole_coupling_size_MHz": 10.9, "highest_NQR_line_MHz": 3.24}, "N": {"Vzz_1e21_V_per_m2": -5.14, "asymmetry": 0.17, "isotope": "14N", "quadrupole_coupling_size_MHz": 2.54, "highest_NQR_line_MHz": 2.01}, "Br": {"Vzz_1e21_V_per_m2": 73.1, "asymmetry": 0.09, "Vzz_axis": "towards a neighbouring C", "isotope": "79Br", "quadrupole_coupling_size_MHz": 546, "highest_NQR_line_MHz": 273}}}, "ground_state": {"method": "r²SCAN+rVV10", "program": "dft", "energy_above_hull_meV_per_atom": 218, "magnetic_order": "none"}, "notes_on_the_results": {"notes": ["Among the atoms of Br, Vzz lies along 2 different directions.", "By Löwdin's projections, Br's p orbital along the axis of Vzz holds 1.21 electrons, and the two across it 1.93 each on average. These counts move charge from anions to cations, so they compare only between sites with like neighbours, and to about 0.03 electron. In our tests such counts followed large changes of a gradient, but not always those of about 10%.", "The remaining notes are on the crystal's structure and ground state.", "Its volume ends 7% smaller than in the measured structure from which it began. The calculation leaves out thermal and zero-point expansion."]}, "run_times": {"this_property": ["r²SCAN+rVV10 single point with electric field gradients (76 atoms, 56 k-points): 22 s on 16 vCPUs (AMD EPYC).", "r²SCAN+rVV10 single point (76 atoms, 56 k-points): 51 s on 16 vCPUs (AMD EPYC).", "Together these used 19 vCPU-minutes."]}}